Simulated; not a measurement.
{"formula": "Ta6W5Ga", "space_group": "Immm", "property": "relaxed structure and formation energy", "method": {"name": "r²SCAN", "program": "dft", "known_error": "On alloys and other crystals with few anions or none in our tests, it missed measured formation enthalpies by 0.05 eV per atom and volumes by 1.5% on average. Its competing phases and elements may have used any of our builds. Put on one zero, their energies agreed within 0.13 meV per atom in nine of ten, but about one magnetic run in fifty ended in another state."}, "notes": ["A learned potential took the relaxation's first steps, and DFT finished it. No distortion of lower symmetry was looked for, except any that an order of spins or orbitals brings, so the crystal may be unstable against one.", "The values with spin–orbit coupling rest on a further run, with no atom moved. All the others leave it out.", "The hull is built from a list of measured and predicted phases of these elements, in the same method. Most of those were relaxed by a learned potential and then loosely by DFT, which in a few left the potential's cell as it was.", "In our tests the cohesive energies of 22 transition metals missed by 0.4 eV per atom on average, and a compound carries its elements' errors in proportion.", "The states at the Fermi level are averaged over about 0.1 eV.", "A label such as Ta1 counts that element's sites, in the structure's order.", "The formation energy is relative to bcc Ta, bcc W and α-Ga.", "Our list of phases has no other structure of this formula, so none was compared."], "values": {"formation_energy_eV_per_atom": -0.106, "energy_above_hull_meV_per_atom": 57, "cohesive_energy_eV_per_atom": 7.64, "band_gap_eV": 0.0, "states_at_fermi_level_per_eV_per_atom": 0.61, "unenhanced_sommerfeld_coefficient_mJ_per_K2_per_mol_of_atoms": 1.45, "density_g_per_cm3": 17.11, "volume_Å3_per_atom": 16.77, "magnetic_order": "none", "formation_energy_with_spin_orbit_eV_per_atom": -0.107, "band_gap_with_spin_orbit_eV": 0.0, "states_at_fermi_level_with_spin_orbit_per_eV_per_atom": 0.63, "dimensions_of_bonding": 3, "is_polar": false, "nearest_neighbours_Å": {"Ta–W": 2.76, "Ta–Ga": 2.81}, "neighbours": {"Ta1": "6 W (4 at 2.76 and 2 at 2.79 Å), 2 Ga at 2.81 Å and 6 Ta (1 at 3.15, 4 at 3.23 and 1 at 3.31 Å)", "Ta2": "7 W (3 at 2.78, 3 at 2.80 and 1 at 2.84 Å), 1 Ga at 2.82 Å and 6 Ta at 3.20 to 3.26 Å", "W1": "8 Ta (4 at 2.76 and 4 at 2.80 Å), 2 Ga at 3.23 Å and 4 W at 3.24 Å", "W2": "8 Ta (6 at 2.78 and 2 at 2.79 Å) and 6 W (2 at 3.23, 2 at 3.24 and 2 at 3.26 Å)", "W3": "8 Ta (2 at 2.76, 4 at 2.80 and 2 at 2.84 Å), 2 Ga at 3.17 Å and 4 W (2 at 3.23 and 2 at 3.26 Å)", "Ga": "8 Ta (4 at 2.81 and 4 at 2.82 Å) and 6 W (4 at 3.17 and 2 at 3.23 Å)"}, "lowest_mixture_of_other_formulas": [{"formula": "TaW", "space_group": "Imma", "share_of_atoms": 0.417, "formation_energy_eV_per_atom": -0.107, "structure_is_from": "OQMD"}, {"formula": "Ta4W5", "space_group": "P-3m1", "share_of_atoms": 0.375, "formation_energy_eV_per_atom": -0.113, "structure_is_by_analogy": true}, {"formula": "Ta3Ga2", "space_group": "P4/mbm", "share_of_atoms": 0.208, "formation_energy_eV_per_atom": -0.364, "structure_is_from": "the Materials Project"}], "energy_above_that_mixture_meV_per_atom": 57}, "structure": {"cell": {"a": 4.548, "b": 6.451, "c": 13.719}, "sites": [["Ta", "4g", 0, 0.2438, 0], ["Ta", "8l", 0, 0.2524, 0.3324], ["W", "2b", 0, 0.5, 0.5], ["W", "4i", 0, 0, 0.1679], ["W", "4j", 0.5, 0, 0.3385], ["Ga", "2c", 0.5, 0.5, 0]], "relaxed_in": "r²SCAN", "before_relaxation": {"source": "a calculated one from the Alexandria database", "space_group": "Immm", "cell": {"a": 4.581, "b": 6.495, "c": 13.768}, "sites": [["Ta", "4g", 0, 0.244, 0], ["Ta", "8l", 0, 0.2522, 0.3323], ["W", "2b", 0, 0.5, 0.5], ["W", "4i", 0, 0, 0.1681], ["W", "4j", 0.5, 0, 0.3379], ["Ga", "2c", 0.5, 0.5, 0]]}}, "notes_on_the_results": {"notes": ["No lower state came from starting with parallel or opposed spins."]}, "run_times": {"relaxation_and_ground_state": ["The learned potential PET-MAD, first guess at the structure, which DFT may not use (12 atoms): 14 s on 4 vCPUs (AMD EPYC).", "r²SCAN single point, 9 runs (12 atoms): from 12 s (160 k-points, light settings) to 31 s (160 k-points, spin-polarised, light settings) on 4 vCPUs (AMD EPYC), summing to 3.2 min.", "r²SCAN single point, 2 runs: 12 s (12 atoms, 480 k-points) and 18 s (24 atoms, 80 k-points, spin-polarised, light settings) on 16 vCPUs (AMD EPYC).", "r²SCAN relaxation, 2 runs (12 atoms): 13 s (192 k-points, 5 steps) and 16 s (480 k-points, 4 steps) on 16 vCPUs (AMD EPYC).", "r²SCAN single point with band energies (12 atoms, 240 k-points, bands at 193 k-points): 19 s on 16 vCPUs (AMD EPYC).", "r²SCAN single point with density of states (12 atoms, 135 k-points, 1,080-point k-mesh for the density of states): 10 s on 16 vCPUs (AMD EPYC).", "r²SCAN+SOC single point with density of states (12 atoms, 135 k-points, 1,080-point k-mesh for the density of states): 40 s on 16 vCPUs (AMD EPYC).", "Together these used 48 vCPU-minutes."]}}